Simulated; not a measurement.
{"formula": "Nb2FeB2", "space_group": "P4/mbm", "property": "magnetocrystalline anisotropy and orbital moments", "method": {"name": "r²SCAN with spin–orbit coupling, in the projected form, by second variation, summed by tetrahedra, without the spins' canting", "program": "dft", "known_error": "On 20 ferromagnetic metals in our tests, given their measured structures and orders, it had the measured easy direction for 16 and the anisotropy constant within a factor of two for 10, but another order can reverse its sign. r²SCAN has no unique form for spins that can tilt. On 60 random magnets with small cells, in the DFT code but with smearing, older PAW data and coarser k-meshes, the spin–orbit part in its multicollinear form, which we trust less, differed from the projected form's by a median of 21%, and had the other sign for 6."}, "notes": ["The anisotropy is for 0 K, and includes the dipolar energy. We haven't tested the orbital moments against measurements.", "The remaining notes are on the crystal's structure and ground state.", "r²SCAN puts the magnetic metals Cr, Fe and Co too low in energy beside many of their compounds, so one that has been made can seem unstable, most of all where that element is among its competing phases.", "r²SCAN can give a metal moments that are too large, or that the real one lacks, and can choose the wrong order."], "structure": {"cell": {"a": 5.914, "c": 3.268}, "sites": [["Nb", "4g", 0.1812, 0.6812, 0], ["Fe", "2b", 0, 0, 0.5], ["B", "4h", 0.3925, 0.8925, 0.5]], "relaxed_in": "r²SCAN", "starting_structure": "a calculated one from the Materials Project"}, "values": {"anisotropy_constant_MJ_per_m3": -0.9, "anisotropy_energy_meV_per_magnetic_atom": -0.32, "easy_plane_at_right_angles_to": "c", "direction_is_clear_of_the_k_point_error": true, "orbital_moments_μB": {"spins along c": {"Fe": 0.048}, "spins along a": {"Fe": 0.053}}}, "ground_state": {"method": "r²SCAN", "program": "dft", "energy_above_hull_meV_per_atom": 19, "magnetic_order": "antiferromagnetic"}, "notes_on_the_results": {"notes": ["In the calculated order, spins are parallel out to 3.27 Å, and opposed in all of the Fe–Fe pairs at 4.18 Å and in all at 5.31 Å. The real crystal's pattern can be another.", "Spin–orbit coupling is added to the collinear state by second variation. In r²SCAN the spin moments within atomic spheres are Fe ±2.33 μB.", "The spins lie in the plane at right angles to c. Along c they cost 0.321 meV per magnetic atom more, so K = −0.90 MJ/m³, to within about 0.05 from the k-points and how they are summed.", "In meV per magnetic atom, the energy along a less that along c is made of −0.316 from spin–orbit coupling in second variation with smearing, −0.032 from removing the smearing and +0.027 from the dipolar fields between the atoms (without a sample's shape). Half the change in each element's spin–orbit energy is Nb −0.120, Fe −0.189, B +0.000. That splits what two elements cause together equally between them, and would add up to the first part if second order were exact.", "Orbital moments are means over a site's atoms, projected on orthogonalised (Löwdin) atomic orbitals, in second variation, and positive where parallel to the atom's spin.", "The dipolar part is summed over the spin density of the run without spin–orbit coupling. It leaves out each atom's field on itself, taking an atom to be all the points that lie nearest to it. With touching spheres as the atoms, it would be +0.028 meV per magnetic atom, in place of +0.027.", "In its projected form, r²SCAN sees the spin density only along the direction that is being tested, so a tilt of the spins away from that direction has no exchange field. Symmetry lets the spins cant when they lie along some of these directions. The projected form leaves out the energy of that canting, which can exceed the whole anisotropy, and reverse its sign.", "The finest k-mesh has 3,456 points. The directions' energies are summed on it by tetrahedra, which have no smearing but converge more slowly with the k-mesh. The density, the spin and orbital moments and the elements' shares have a Gaussian smearing of 0.1 eV. The PAW data and the cutoff, of 561 eV, are the defaults of the DFT code."]}, "run_times": {"this_property": ["r²SCAN single point (10 atoms, 432 k-points, spin-polarised): 17 s on 4 vCPUs (Intel Xeon).", "NumPy and SciPy, dipolar sum over the spin density: 4 s on 4 vCPUs (Intel Xeon).", "r²SCAN single point with force-theorem magnetic anisotropy, continued from the converged state (10 atoms, 432 k-points, 3,456-point k-mesh for the non-self-consistent bands, spin-polarised): 3.6 min on 4 vCPUs (Intel Xeon).", "Together these used 16 vCPU-minutes."]}}